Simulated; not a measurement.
{"formula": "Ba6MgPd", "space_group": "Amm2", "property": "magnetic moments under pressure", "method": {"name": "r²SCAN, from cells of slightly less and more volume with the shape and atoms relaxed, at 0 K", "program": "dft", "known_error": "In our tests of r²SCAN on three strongly magnetic metals, the net moment's fall with pressure was within 12% of the measured one in two of them, but three times too small in YFe₂, and in 29 crystals whose d ln m/d ln V was 1 or more, another meta-GGA found no magnetic order in half, and typically differed by a factor of two in the rest."}, "notes": ["The remaining notes are on the crystal's structure and ground state.", "r²SCAN can give a metal moments that are too large, or that the real one lacks, and can choose the wrong order."], "caution": "The crystal's structure or ground state is in some doubt; see the notes after the results.", "values": {"log_moment_slope_with_log_volume": 0.14, "hydrostatic_bulk_modulus_GPa": 10.3}, "structure": {"cell": {"a": 4.637, "b": 12.385, "c": 14.62}, "sites": [["Ba", "2a", 0, 0, 0], ["Ba", "2b", 0.5, 0, 0.247], ["Ba", "4d", 0, 0.1621, 0.6972], ["Ba", "4e", 0.5, 0.2222, 0.4586], ["Mg", "2a", 0, 0, 0.4757], ["Pd", "2b", 0.5, 0, 0.5693]], "relaxed_in": "r²SCAN", "starting_structure": "a calculated one from the Alexandria database"}, "ground_state": {"method": "r²SCAN", "program": "dft", "energy_above_hull_meV_per_atom": 51, "magnetic_order": "ferromagnetic"}, "notes_on_the_results": {"notes": ["With 2% less and more volume (steps of 0.02 in ln V), and the shape and atoms relaxed, in the same magnetic order, the pressure changes by +0.21 and −0.20 GPa, which is a bulk modulus of 10.3 GPa. Each 1% of volume changes a by 0.25%, b by 0.32% and c by 0.42%.", "The integral of the spin density's size, which is 0.43 μB per atom, changes by −0.33% when squeezed and by +0.25% when stretched, so d ln m/d ln V is 0.14. The net moment changes by +0.002 and 0.000 μB per formula unit.", "The remaining notes are on the crystal's structure and ground state.", "The crystal's relaxation moved far from the starting structure."]}, "run_times": {"this_property": ["r²SCAN relaxation in a fixed cell, 6 runs (8 atoms, 216 k-points, spin-polarised): from 61 s (1 step) to 3.3 min (4 steps) on 16 vCPUs, summing to 13 min."]}}